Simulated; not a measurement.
{"formula": "LaNiSn3", "space_group": "Cmmm", "property": "Bader charges", "method": {"name": "r²SCAN, with Bader's analysis of the density", "program": "our DFT code", "known_error": "In our tests on over 100 crystals, our DFT code's and VASP's mean charges of an element differed by 0.01 e in the median, and by about 0.3 e at most, in perchlorates, where our DFT code's match a calculation with all the electrons."}, "notes": ["Sites are numbered by element in the order of the structure's list, and are given only where an element's atoms differ by 0.05 e or more.", "A Bader charge is not an oxidation state: in a salt it's usually smaller, and in an alloy it also counts how the atoms share the space.", "Our own script averages the atoms' charges, and gives any maximum of the density on a bond between two like atoms of a non-metal or metalloid to those atoms.", "Electrons between the atoms, as in an electride, count as an atom's unless the density has a maximum there.", "The values leave out spin–orbit coupling."], "caution": "The crystal's structure or ground state is in some doubt; see the notes after the results.", "values": {"mean_charges_e": {"La": 1.44, "Ni": -0.59, "Sn": -0.28}, "charges_of_unlike_sites_e": {"Sn1": -0.05, "Sn2": -0.05, "Sn3": -0.75}, "mean_basin_volumes_Å3": {"La": 23.8, "Ni": 16.6, "Sn": 27.2}}, "structure": {"cell": {"a": 4.52, "b": 23.969, "c": 4.506}, "sites": [["La", "4i", 0, 0.1684, 0], ["Ni", "4j", 0, 0.3899, 0.5], ["Sn", "4i", 0, 0.4404, 0], ["Sn", "4j", 0, 0.0598, 0.5], ["Sn", "4j", 0, 0.2862, 0.5]], "relaxed_in": "r²SCAN", "starting_structure": "a calculated one from the Open Quantum Materials Database"}, "ground_state": {"method": "r²SCAN", "program": "our DFT code", "energy_above_hull_meV_per_atom": 0, "magnetic_order": "none"}, "notes_on_the_results": {"notes": ["The remaining notes are on the crystal's structure and ground state.", "Learned potentials relaxed some other structures of this formula and put them higher, and DFT didn't calculate them, so one may still be lower."]}, "run_times": {"this_property": ["Our DFT code, r²SCAN single point with Bader charges (10 atoms, 432 k-points): 55 s on 4 vCPUs (AMD EPYC)."]}}